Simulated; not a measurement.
{"material": "amorphous Si₃₄Se₃₇Te₂₉", "nominal_atomic_percent": {"Se": 37.0, "Si": 34.0, "Te": 29.0}, "how_its_cells_were_made": "A learned potential (a NEP) cooled 6 melts of about 100 atoms (starting temperature 1200 K) at 0.7 K/ps, under 0.3 GPa, and another, PET-MAD, annealed them. VASP, in r²SCAN+rVV10 without spin, then relaxed each glass's atoms and volume at 0 K. The melts were cooled under a load, which was chosen to bring six trial glasses near their measured densities. So fast a quench leaves more disorder than a real glass has, and the composition may really crystallise or unmix.", "cell": "Number 5 of 6. One cell's values scatter about the glass's.", "atoms_in_the_cell": {"Se": 37, "Si": 34, "Te": 29}, "structure": {"method": "A learned potential's quench, last relaxed in r²SCAN+rVV10 by our DFT code.", "cubic_cell_side_angstrom": 14.993, "positions_angstrom": {"Se": [[14.5, 7.42, 2.53], [12.33, 8.12, 8.06], [11.24, 4.68, 7.06], [11.19, 11.71, 7.13], [0.07, 11.98, 2.91], [3.67, 1.89, 1.37], [5.45, 3.38, 11.8], [12.19, 10.14, 1.76], [5.04, 8.69, 5.57], [11.58, 8.0, 4.78], [6.37, 11.1, 3.14], [8.46, 3.06, 4.43], [7.47, 8.14, 8.03], [2.23, 6.66, 13.45], [5.91, 5.04, 6.42], [4.2, 2.28, 8.74], [10.88, 6.69, 1.49], [13.35, 11.33, 9.86], [12.76, 4.09, 3.76], [11.89, 11.09, 13.26], [2.35, 12.33, 0.28], [8.56, 10.1, 14.15], [13.65, 5.87, 14.03], [1.66, 3.78, 11.13], [9.36, 12.69, 1.58], [3.65, 13.68, 8.59], [4.06, 9.93, 8.91], [8.15, 6.83, 4.42], [6.6, 11.8, 7.44], [5.63, 4.8, 2.61], [14.96, 6.27, 5.98], [14.92, 9.44, 14.32], [6.11, 8.12, 1.04], [11.8, 14.78, 9.52], [3.82, 0.31, 12.07], [3.05, 9.49, 2.53], [3.79, 2.22, 4.86]], "Si": [[4.45, 10.91, 12.61], [9.98, 10.25, 12.34], [7.01, 8.4, 13.93], [4.49, 11.64, 14.86], [10.69, 1.17, 8.05], [6.66, 7.17, 6.13], [2.27, 2.33, 3.15], [5.21, 1.43, 10.62], [10.27, 6.6, 12.79], [0.91, 13.7, 4.19], [12.61, 3.24, 5.9], [11.05, 3.35, 8.94], [10.79, 4.45, 12.01], [3.79, 3.91, 10.3], [2.29, 11.66, 2.45], [13.46, 8.01, 6.07], [11.47, 12.49, 9.26], [14.57, 5.52, 3.85], [7.03, 4.85, 4.41], [1.91, 6.07, 11.23], [5.81, 9.64, 7.48], [12.32, 8.04, 2.64], [12.89, 10.33, 7.87], [2.68, 13.86, 10.67], [5.08, 11.97, 9.14], [7.22, 1.61, 3.12], [12.64, 9.42, 14.63], [11.99, 1.43, 14.39], [0.1, 7.46, 13.21], [5.05, 10.08, 1.55], [9.77, 14.74, 0.68], [11.82, 7.2, 14.46], [7.15, 13.0, 2.14], [5.11, 2.6, 2.99]], "Te": [[14.38, 1.88, 13.8], [1.54, 4.66, 2.53], [3.37, 13.2, 4.15], [10.74, 3.6, 14.39], [11.45, 1.0, 5.64], [7.34, 0.14, 10.12], [10.14, 8.23, 10.91], [3.81, 6.28, 9.56], [0.05, 14.3, 13.13], [14.75, 13.58, 6.45], [2.17, 11.54, 11.65], [10.5, 14.72, 13.24], [5.92, 13.7, 0.05], [1.17, 0.79, 7.19], [5.31, 8.56, 12.12], [0.2, 0.95, 3.25], [14.96, 7.55, 10.68], [14.52, 3.01, 7.55], [9.0, 4.01, 10.25], [0.37, 14.78, 10.38], [7.19, 14.4, 4.27], [9.38, 12.0, 10.61], [6.09, 12.36, 11.42], [8.18, 1.15, 7.67], [7.9, 1.49, 0.71], [11.84, 0.62, 1.78], [14.82, 10.11, 6.28], [7.95, 6.07, 13.7], [12.81, 3.74, 10.69]]}}, "density": {"method": "The volume that VASP's r²SCAN+rVV10 gave after the learned potential's quench.", "known_error": "It was about 4% under the measured density in 32 chalcogenide glasses and films.", "g_per_cm3": 3.73}, "thermal_conductivity": {"method": "Calculated by the harmonic theory of Allen and Feldman, in r²SCAN+rVV10 without spin, by our plane-wave PAW DFT code. That relaxed the cell's atoms again at its volume, to 0.003 eV/Å, and found its force constants by perturbation theory, at 300 eV and Γ. They were interpolated to 4×4×4 wavevectors, with the long-ranged forces of the Born charges. A mode's diffusivity sums its couplings to the others by the heat flux, and we gave that sum's delta function a Gaussian's standard deviation of 0.44 meV, which is four spacings of the lower half of the modes. The modes have Bose–Einstein statistics, and the structure is frozen at every temperature. Anharmonicity, the long free paths of sound waves, any electrons' heat and a film's interfaces are left out.", "known_error": "It usually reads low, and it failed its check on changes. For about 35 chalcogenide glasses and films at room temperature, it gave a median of about 0.75 of the measured value, and 0.6 to 1.15 for eight in ten. Most bulk selenides read about 0.7, as did Ge₂Sb₂Te₅, the best-measured film, while one laboratory's films and two Te-rich glasses mostly read high. It followed the changes among bulk Ge–Ga–Se glasses, but among like tellurides it did worse than assuming none. Other temperatures are unchecked, and many such glasses soften or crystallise below 600 K.", "at_300_k_w_per_m_k": 0.146, "along_x_y_and_z_at_300_k_w_per_m_k": [0.124, 0.176, 0.136], "by_temperature_w_per_m_k": {"100 K": 0.121, "150 K": 0.132, "200 K": 0.139, "250 K": 0.143, "300 K": 0.146, "400 K": 0.149, "500 K": 0.15, "600 K": 0.151}}, "dielectric_response": {"method": "Perturbation theory in r²SCAN+rVV10 by our DFT code, on one shifted k-point, with the ions' part from the harmonic modes at Γ. One soft mode can dominate that part in a cell.", "known_error": "These weren't checked against measurements, and defect levels in a quenched cell's gap can inflate them. In 99 chalcogenide cells the electronic constant was a median 6% above that of a method in VASP, and the static one 9%.", "electronic_dielectric_constant": 5.74, "static_dielectric_constant": 7.14, "mean_born_charges_e": {"Se": -1.26, "Si": 1.97, "Te": -0.7}}, "run_times": ["r²SCAN+rVV10 relaxation, perturbation theory with a field and Allen–Feldman sums in our DFT code (100 atoms): 927 s on 16 vCPUs (AMD EPYC)."]}